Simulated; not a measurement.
{"material": "amorphous P₀.₇Hf₀.₃O₂.₃₅ on GaN", "family": "amorphous insulators on GaN and silicon carbide", "design": {"channel": "GaN", "host": "P", "guest": "Hf", "share": 0.3, "nitrogen": 0}, "what": "band alignment of amorphous P₀.₇Hf₀.₃O₂.₃₅ on GaN(0001)", "method": "The line-up is the mean of 10 stacks in r²SCAN, and the insulator's edges are the median of 6 vibrating cells in dielectric-dependent PBE0. All were quenched with the learned potential PET-MAD. The channel's edges are HSE06's, with spin–orbit coupling. The code is our DFT code, but for the channel's lattice and spin–orbit shift and the permittivity, which are VASP's. The interfaces are abrupt, with no interlayer. A stack has a gap if r²SCAN gives it over 0.3 eV at its one k-point. The others are averaged in, and the barriers are unsound if they are the majority. The optical permittivity is from r²SCAN in VASP.", "check_against_measurements": {"summary": "Barriers for holes were compared with 18 photoemission values from three groups, mostly of simple oxides on GaN. A change of insulator within one group's values was 0.63 eV off, against 1.03 eV for predicting no change, but among the metal oxides alone it was hardly better than predicting no change. Barriers for electrons failed the same check (1.6 eV off, no better than no change), and oxynitrides, the interface's own dipole and the other properties are unchecked.", "properties": {"barrier for holes": {"bar": "missed, with an error in a change of 0.63 eV, where 0.5 was allowed and predicting no change gives 1.03", "least_change_taken_as_resolved": "0.65 eV"}}, "failed": {"barrier for electrons": "an error in a change of 1.63 eV, against a bar of 0.50 and 1.60 for predicting no change"}}, "known_limit": "Against 12 measured cases on GaN and SiC, ten of this method's conduction edges were within about 0.8 eV, as often high as low. MgO's was about 3 eV too low, and that of an oxide of Al and Ti 1.5 eV too high. So a change in the barrier for electrons between insulators was no better than predicting none.", "caveats": ["By our own rule, a cell is partly crystallised if its cations' strongest Bragg peak is over half a perfect crystal's. Glassy ones have 0.15 to 0.4 of it, and some lie between.", "The hybrid's gaps of these glasses can miss those of real films by about 2 eV either way. Silica's is 9.9 eV against a measured 8.9 (Afanas'ev and Stesmans, 2000), and MgO's barriers on GaN are 2.3 eV for holes and 0.1 for electrons, against a measured 1.2 and 2.8 (Supardan and colleagues, 2019)."], "percent_of_stacks_with_a_gap": 90.0, "channel_gap_ev": 3.154, "values": {"electron_barrier_ev": 3.944, "hole_barrier_ev": 1.81, "insulator_gap_ev": 8.908, "density_g_cm3": 3.306, "optical_permittivity": 2.277}, "standard_errors_of_sampling": {"electron_barrier_ev": 0.153, "hole_barrier_ev": 0.156, "insulator_gap_ev": 0.215, "density_g_cm3": 0.101, "optical_permittivity": 0.048}, "partly_crystallised_but_counted_with_the_rest": {"stacks": "0 of 10", "cells_of_the_glass": "0 of 6"}, "definitions": "The barrier for holes is the channel's valence edge less the insulator's, and that for electrons is the insulator's conduction edge less the channel's. By our own rule, the glass's valence edge passes over one filled level for every 20 anions, which in oxides usually puts it 0.2 to 0.7 eV under the highest, and with nitrogen can put it further. Its conduction edge passes over up to as many empty levels that are spread over fewer than ten atoms.", "run_times": ["r²SCAN and HSE06 on the channel's crystal in our DFT code (4 atoms): 11 s on 16 vCPUs (Intel Xeon).", "melt, quench and vibrations of the glass with PET-MAD, 6 runs (107 atoms): 994 to 3,502 s each on 4 vCPUs (AMD EPYC, Intel Xeon).", "r²SCAN relaxation of the glass in our DFT code, 6 runs (107 atoms): 301 to 985 s each on 16 vCPUs (AMD EPYC, Intel Xeon).", "levels of the glass in our DFT code, once with HSE06 and twice with dielectric-dependent PBE0, 6 runs (107 atoms): 343 to 1,251 s each on 16 vCPUs (AMD EPYC, Intel Xeon).", "melt and quench of the insulator on the channel with PET-MAD, 10 runs (291 atoms): 804 to 2,392 s each on 16 vCPUs (AMD EPYC, Intel Xeon).", "r²SCAN relaxation of the stack in our DFT code, 10 runs (381 atoms): 483 to 1,028 s each on 16 vCPUs (AMD EPYC, Intel Xeon)."]}